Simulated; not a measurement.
{"formula": "C5H7O2Tl", "space_group": "Iba2", "property": "Seebeck coefficient against doping and temperature", "of": {"carriers": "holes"}, "method": {"name": "Boltzmann equation at a constant relaxation time, on HSE06's bands with spin–orbit coupling, as our own script fitted them to its levels and r²SCAN's", "program": "The DFT code and BoltzTraP2 26.3.1", "known_error": "In our only tests with gaps over 1 eV in r²SCAN, on three oxides and TiCoSb, whose gaps reach 2.2 eV, it fell short of all 14 measured coefficients, typically by a third."}, "notes": ["BoltzTraP2 interpolated the bands from 137 k-points that symmetry leaves distinct, and misses further points near the edges by about 2 meV.", "Each mass is that of one parabolic band with as many holes and the same conductivity or Seebeck coefficient.", "The values without an axis are for grains of all orientations side by side.", "While one sign of carrier conducts, the coefficient depends on how the relaxation time changes with energy, and not on its length. The second set of values has scattering in proportion to the density of states, which in doped crystals missed measurements by more, nearly always falling short, and sometimes had the wrong sign.", "Doping only moves the Fermi level in the static crystal's bands, which is crude at 10²¹ per cm³. Phonon drag and polarons are left out, and whether the crystal can be so doped or so heated isn't calculated.", "The remaining notes are on the crystal's structure and ground state.", "The gap in r²SCAN+rVV10 is typically 20 to 30% too narrow, by our tests."], "caution": "Some of these results are doubtful; see the notes after them.", "values": {"net_doping_per_cm3": [1e+18, 1e+19, 1e+20, 1e+21], "seebeck_coefficient_microvolt_per_K": {"300 K": [744, 546, 347, 152], "600 K": [799, 601, 402, 204], "900 K": [823, 624, 426, 226]}, "seebeck_coefficient_with_scattering_by_density_of_states_microvolt_per_K": {"300 K": [725, 527, 328, 131], "600 K": [789, 591, 392, 197], "900 K": [826, 627, 429, 232]}, "seebeck_coefficient_by_axis_microvolt_per_K": {"a": {"300 K": [738, 539, 341, 149], "600 K": [803, 605, 407, 210], "900 K": [832, 634, 435, 236]}, "b": {"300 K": [720, 521, 323, 129], "600 K": [788, 590, 392, 198], "900 K": [848, 650, 452, 260]}, "c": {"300 K": [750, 552, 353, 156], "600 K": [798, 599, 401, 201], "900 K": [816, 617, 418, 217]}}, "conductivity_over_relaxation_time_1e18_per_ohm_m_s": {"300 K": [0.0041, 0.041, 0.41, 3.7], "600 K": [0.0031, 0.031, 0.31, 2.9], "900 K": [0.0025, 0.025, 0.25, 2.4]}, "conductivity_over_relaxation_time_by_axis_1e18_per_ohm_m_s": {"a": {"300 K": [0.0043, 0.043, 0.42, 3.7], "600 K": [0.0032, 0.032, 0.32, 3.0], "900 K": [0.0027, 0.027, 0.27, 2.6]}, "b": {"300 K": [0.00063, 0.0063, 0.062, 0.51], "600 K": [0.00041, 0.0041, 0.04, 0.36], "900 K": [0.00034, 0.0034, 0.034, 0.32]}, "c": {"300 K": [0.0074, 0.074, 0.73, 6.9], "600 K": [0.0058, 0.058, 0.57, 5.4], "900 K": [0.0046, 0.046, 0.45, 4.3]}}, "fermi_level_below_the_valence_band_top_eV": {"300 K": [-0.17, -0.11, -0.05, 0.02], "600 K": [-0.39, -0.27, -0.15, -0.02], "900 K": [-0.62, -0.44, -0.26, -0.08]}, "conductivity_mass_in_electron_masses": {"300 K": [6.9, 6.9, 7.0, 7.6], "600 K": [9.0, 9.0, 9.1, 9.7], "900 K": [11, 11, 11, 12]}, "seebeck_mass_in_electron_masses": {"300 K": [7.0, 7.0, 6.9, 6.2], "600 K": [5.3, 5.3, 5.3, 5.0], "900 K": [4.3, 4.3, 4.2, 4.0]}, "highest_power_factor_over_relaxation_time_1e10_W_per_m_K2_s": {"300 K": 8.8, "600 K": 12, "900 K": 12}, "doping_at_that_power_factor_per_cm3": {"300 K": 7e+20, "600 K": 1e+21, "900 K": 1e+21}, "seebeck_coefficient_at_that_power_factor_microvolt_per_K": {"300 K": 180, "600 K": 204, "900 K": 226}, "gap_of_these_bands_eV": 3.89}, "structure": {"cell": {"a": 10.941, "b": 20.308, "c": 5.34}, "sites": [["Tl", "8c", 0.1159, 0.2393, 0], ["H", "8c", 0.0086, 0.4276, 0.4585], ["H", "8c", 0.0136, 0.1075, 0.6442], ["H", "8c", 0.0859, 0.0334, 0.5462], ["H", "8c", 0.1126, 0.3941, 0.2443], ["H", "8c", 0.1496, 0.4684, 0.4063], ["H", "8c", 0.1347, 0.0754, 0.822], ["H", "8c", 0.2238, 0.0439, 0.2373], ["C", "8c", 0.1009, 0.0816, 0.6306], ["C", "8c", 0.1059, 0.4203, 0.4219], ["C", "8c", 0.1595, 0.3777, 0.625], ["C", "8c", 0.1912, 0.123, 0.4869], ["C", "8c", 0.2504, 0.4058, 0.7798], ["O", "8c", 0.1188, 0.3198, 0.6413], ["O", "8c", 0.2088, 0.1809, 0.5683]], "relaxed_in": "r²SCAN+rVV10", "starting_structure": "a measured one from the Crystallography Open Database"}, "ground_state": {"method": "r²SCAN+rVV10", "program": "dft", "energy_above_hull_meV_per_atom": 131, "magnetic_order": "none"}, "notes_on_the_results": {"notes": ["The holes are so heavy that they may hop rather than move in bands, which the calculation assumes.", "The bands are r²SCAN's, corrected by a fit to HSE06's own levels at 46 k-points. Near the edges the fit misses a point that is left out of it by about 12 meV, on average.", "The bands have a gap of 3.89 eV, against a gap of 3.11 eV in r²SCAN with spin–orbit coupling.", "Within 0.3 eV of their top, the valence bands have maxima at the zone-boundary point k = (0, 0.5, 0.5) (one valley, shared by 2 bands) and at the zone-boundary point k = (0.5, 0.5, 0.5) (one valley, shared by 3 bands of one spin, 0.07 eV lower). Here k is in the reciprocal axes of the conventional cell. Near the valence band's top the fit misses one of HSE06's own levels by 76 meV, so a valley there may be only the fit's, and the holes' masses and coefficients may be well off. Valleys with a barrier of under 15 meV between them count as one. Where the coupling parts the spins, a valley that is named for a point may lie beside it.", "The highest power factor is sought among the dopings of 10¹⁷ to 10²¹ per cm³ that give the coefficient the carriers' own sign, and leave the Fermi level within 0.5 eV of the gap. At 600 and 900 K it is still rising at one of those limits.", "The remaining notes are on the crystal's structure and ground state.", "Its volume ends 6% smaller than in the measured structure from which it began. The calculation leaves out thermal and zero-point expansion."]}, "run_times": {"this_property": ["r²SCAN single point, 2 runs (60 atoms): 13 s (24 k-points) and 28 s (64 k-points) on 16 vCPUs (AMD EPYC).", "r²SCAN single point with band energies, 3 runs (60 atoms, 24 k-points): from 16 s (bands at 14 k-points) to 24 s (bands at 36 k-points) on 16 vCPUs (AMD EPYC), summing to 57 s.", "r²SCAN+SOC single point with band energies, 6 runs (60 atoms, 24 k-points): from 27 s (bands at 21 k-points) to 4.7 min (bands at 48 k-points) on 16 vCPUs, summing to 11 min.", "Gaussian-process model of a hybrid's correction to the bands, 4 runs: 1 to 4 s each on 4 vCPUs (Intel Xeon), summing to 10 s.", "HSE06+SOC single point with band energies, 7 runs (60 atoms, 9 k-points, bands at 6 k-points, light settings): 3.9 to 9.5 min each on 32 vCPUs (Intel Xeon), summing to 46 min.", "BoltzTraP2, band interpolation and Boltzmann transport (60 atoms, 38 bands, 137 irreducible k-points): 5 s on 4 vCPUs (Intel Xeon).", "BoltzTraP2, band interpolation and search for valleys (60 atoms, 38 bands, 137 irreducible k-points): 3 s on 4 vCPUs (Intel Xeon).", "Together these used 28 vCPU-hours."]}}